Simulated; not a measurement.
{"formula": "NiPd2Ge4", "space_group": "R-3m", "property": "Bader charges", "method": {"name": "r²SCAN, with Bader's analysis of the density", "program": "our DFT code", "known_error": "In our tests on over 100 crystals, our DFT code's and VASP's mean charges of an element differed by 0.01 e in the median, and by about 0.3 e at most, in perchlorates, where our DFT code's match a calculation with all the electrons."}, "notes": ["A Bader charge is not an oxidation state: in a salt it's usually smaller, and in an alloy it also counts how the atoms share the space.", "Our own script averages the atoms' charges, and gives any maximum of the density on a bond between two like atoms of a non-metal or metalloid to those atoms.", "Electrons between the atoms, as in an electride, count as an atom's unless the density has a maximum there."], "structure": {"cell": {"a": 3.856, "c": 26.74}, "sites": [["Ni", "3a", 0, 0, 0], ["Pd", "6c", 0, 0, 0.095], ["Ge", "6c", 0, 0, 0.1948], ["Ge", "6c", 0, 0, 0.3714]], "relaxed_in": "r²SCAN", "starting_structure": "a calculated one from the Alexandria database"}, "values": {"mean_charges_e": {"Ni": -0.19, "Pd": -0.44, "Ge": 0.27}, "mean_basin_volumes_Å3": {"Ni": 12.3, "Pd": 18.0, "Ge": 16.6}}, "ground_state": {"method": "r²SCAN", "program": "our DFT code", "energy_above_hull_meV_per_atom": 119, "magnetic_order": "none"}, "run_times": {"this_property": ["Our DFT code, r²SCAN single point with Bader charges (7 atoms, 968 k-points): 37 s on 4 vCPUs (Intel Xeon)."]}}